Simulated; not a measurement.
{"fragment": "CH3NH2", "formula": "CH5N", "face": "Ir(111)", "about": "Part of a network of reactions for the thermal atomic layer deposition of Ir on itself. The slab was cut from the crystal at rev-vdW-DF2's lattice (a = 3.859 Å), and is 11.1 Å thick, with its lowest 67% of atoms held. In rev-vdW-DF2's tests of this slab with Cl, CO and an adatom, a finer k-mesh than the energies' moved an energy of adsorption by up to 0.02 eV (1.0%), a wider cell (where the site was the same) by 0.05 eV (2.3%), and more held layers by 0.06 eV (2.9%), where the percentages are of those energies' mean size.", "method": "Plane-wave PAW DFT. rev-vdW-DF2 made the structures and vibrations, from starts that learned potentials proposed, and r²SCAN+rVV10, optB88-vdW and RPBE are single points on those structures. optB88-vdW is close kin to rev-vdW-DF2, so their agreement shows little, and RPBE has no dispersion, so it binds large fragments too weakly. A star marks what is adsorbed. Each fragment is alone in its cell on a clean face, where a film that grows is crowded and rough. Energies are electronic, with no zero-point energy unless they say so. The slab is Ir96, with its lowest 64 atoms held, in a cell of 1.03 nm² by 27.5 Å, with a dipole correction. Its k-mesh is 2×2 shifted for structures and 3×3 shifted for energies, which are extrapolated from a Gaussian smearing of 0.2 eV. Each energy had a search for lower electronic states. rev-vdW-DF2's also tested for a magnet, and the other methods have spin only where it found one. Free molecules and solids were relaxed in rev-vdW-DF2 too, in cells and meshes of their own, and each method has one cutoff for them and the slab. Atoms count as bonded within 1.22 times the sum of their covalent radii plus 0.1 Å, and hollows of different stacking aren't told apart. Wavenumbers are with the slab held still, so by the reduced mass the stretch of a bond to one of its atoms is too low, by up to about half where that atom is much the lighter.", "search": "The learned potential PET-MAD relaxed 40 starts, which were made by docking it at random sites. It then tried 16 changes to the lowest. Another learned potential relaxed 96 more starts. DFT relaxed 2 of the proposed structures.", "known_errors": ["Against 9 binding energies of H, O and small molecules on Ru, Rh and Ir, derived from measurements, the mean absolute error was 0.33 eV (29% of the mean size) in rev-vdW-DF2, 0.49 (43%) in r²SCAN+rVV10, 0.33 (29%) in optB88-vdW and 0.29 (25%) in RPBE. In rev-vdW-DF2, all of them were too strong. RPBE's error is mostly that of NH₃ and two alkanes, which it binds too weakly or not at all. In rev-vdW-DF2, 7 differences between them of over 0.2 eV (0.61 on average) were 25% off, and 100% had the right sign. So rev-vdW-DF2 missed our pass mark (0.2 eV and 25%, with differences under 50% off and 85% right in sign). Trends between faces are barely tested. No measured case had a halogen, a precursor or a large ligand, or was on Mo or a compound.", "A random 75 early fragments were searched again, about three times as hard and from another seed. In rev-vdW-DF2 that found a state over 0.1 eV lower (3% of a mean formation energy) in 6 of them, by at most 0.8 eV. The larger ones among them had had about 50 to 65 starts on PET-MAD, where later ones have 112."], "adsorption_energy_eV": {"reaction": "CH3NH2(g) → CH3NH2*", "rev-vdW-DF2": -1.53, "r²SCAN+rVV10": -1.73, "optB88-vdW": -1.52, "RPBE": -0.75, "range": "0.98 eV, 71% of their mean size (0.21 eV without RPBE)", "signs": "agree"}, "formation_energy_eV": {"reaction": "CH4(g) + NH3(g) → CH3NH2* + H2(g)", "rev-vdW-DF2": -0.49, "r²SCAN+rVV10": -0.59, "optB88-vdW": -0.49, "RPBE": 0.41, "range": "1.00 eV, 202% of their mean size (0.10 eV without RPBE)", "signs": "differ, but only by RPBE's"}, "desorption": {"about": "Whole, by detailed balance with an ideal gas, assuming that every collision sticks with no barrier, on 15 sites a nm². It may react sooner. The adsorbate's atoms vibrate harmonically on a rigid slab, with imaginary modes and those under 50 cm⁻¹ raised to that, which understates the entropy of what is loosely bound.", "°C": [200, 300, 400], "rev-vdW-DF2_zero_point_change_on_adsorbing_eV": 0.1, "free_energy_of_adsorption_at_10_Pa_eV": {"rev-vdW-DF2": [-0.23, 0.02, 0.27], "r²SCAN+rVV10": [-0.43, -0.18, 0.07], "optB88-vdW": [-0.22, 0.03, 0.28], "RPBE": [0.55, 0.8, 1.05]}, "log10_rate_constant_per_s": {"rev-vdW-DF2": [1.7, 4.3, 6.1], "r²SCAN+rVV10": [-0.5, 2.5, 4.6], "optB88-vdW": [1.8, 4.4, 6.2], "RPBE": [10.0, 11.2, 11.9], "range": [10.5, 8.7, 7.3], "range_without_RPBE": [2.3, 1.9, 1.6]}}, "in_rev-vdW-DF2": {"bonded": "N to 1 Ir", "bonds_to_the_slab_Å": {"N5–Ir(s)": [2.15]}, "own_bonds_Å": {"C1–H2": 1.1, "C1–H3": 1.1, "C1–H4": 1.1, "C1–N5": 1.48, "N5–H6": 1.03, "N5–H7": 1.03}, "bader_charge_e": 0.23, "bader_charges_e": {"C1": 0.3, "H2": 0.02, "H3": 0.04, "H4": 0.04, "N5": -0.95, "H6": 0.39, "H7": 0.39}, "work_function_eV": {"clean": 5.75, "with_it": 4.62}, "d_band_centre_of_the_bonded_atoms_when_clean_eV": -2.13, "largest_move_of_a_slab_atom_Å": 0.1, "wavenumbers_cm-1": "58 100 117 236 257 402 631 982 987 1020 1185 1283 1394 1431 1433 1567 2936 3014 3028 3317 3378", "structure_Å": "C1 0.00 0.00 3.06; H2 -0.21 0.12 4.13; H3 0.96 0.47 2.81; H4 0.06 -1.07 2.81; N5 -1.07 0.63 2.25; H6 -1.14 1.63 2.47; H7 -1.98 0.21 2.48; Ir(s) -0.98 0.57 0.10"}, "run_times": ["a search for a fragment's poses with the learned potential PET-MAD (103 atoms): 193 s on 16 vCPUs (AMD EPYC).", "relaxations with a learned potential, and not DFT (103 atoms): 15 s on one shared H100.", "rev-vdW-DF2 relaxation of a slab, 3 runs (96 to 103 atoms): 58 to 237 s each on 16 vCPUs (AMD EPYC).", "rev-vdW-DF2 single point on a slab, with a search for lower electronic states, 3 runs (96 to 103 atoms): 30 to 730 s each on 16 vCPUs (AMD EPYC).", "r²SCAN+rVV10 single point on a slab, with a search for lower electronic states, 2 runs (96 to 103 atoms): 206 to 281 s each on 16 vCPUs (AMD EPYC).", "optB88-vdW single point on a slab, with a search for lower electronic states, 2 runs (96 to 103 atoms): 52 to 105 s each on 16 vCPUs (AMD EPYC).", "RPBE single point on a slab, with a search for lower electronic states, 2 runs (96 to 103 atoms): 39 to 89 s each on 16 vCPUs (AMD EPYC).", "rev-vdW-DF2 force constants of an adsorbate by finite differences in the DFT code, 2 runs (103 atoms): 492 to 716 s each on 16 vCPUs (AMD EPYC)."]}